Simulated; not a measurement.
{"series": "Capture at the levels of Ti_C in diamond", "what_changes": "the charge", "about": "These values are gathered from the members' own records, and the series may have further members that aren't given here. A pair of members is compared in the methods that have both. The methods disagree on it if two put it in opposite orders, each by more than any stated margin, and it's otherwise too close to tell if one is within that margin. Signs are counted likewise. A percentage is null where the mean size is within the margin. Agreement between methods doesn't show that they're right.", "quantities": [{"quantity": "the level above the valence band, in eV", "methods_and_checks": ["DFT, in supercells of 120 to 224 sites, with the screened hybrid HSE06, r²SCAN with 1/ε∞ of exact exchange (DD-r²SCAN), the middle-range hybrid HISS and plain r²SCAN. Each has its own band edges and its own curves, along the line between the two charges' minima. A small v is a vacancy. HSE06's levels passed their lab check, missing 55 measured ones, mostly in Si, Ge and GaN, by 0.13 eV on average (10% of the gap), while HISS's and r²SCAN's failed it. HSE06's differences within a host missed by 0.14 eV, nearly their own mean size, its only three in oxides were about 0.4 eV too shallow, and no gate oxide or silicon nitride was checked."], "members": [{"member": "(+1/0)", "note": "It's outside the gap in r²SCAN.", "HSE06": 0.05, "DD-r²SCAN": 0.18, "HISS": 0.3, "r²SCAN": -0.26}, {"member": "(0/-1)", "HSE06": 4.16, "DD-r²SCAN": 4.27, "HISS": 4.42, "r²SCAN": 3.69}], "agreement": {"margin": 0.03, "all methods": {"on_each_member's_sign": {"agree": 1, "disagree": 1}, "on_each_pair's_order": {"agree": 1, "disagree": 0}}, "DD-r²SCAN against HSE06": {"on_each_member's_sign": {"agree": 2, "disagree": 0}, "on_each_pair's_order": {"agree": 1, "disagree": 0}, "mean_difference": 0.12, "mean_absolute_difference_as_percent_of_the_mean_size": 5.7, "mean_absolute_difference_in_changes_between_members_as_percent_of_their_mean_size": 0.5}, "HISS against HSE06": {"on_each_member's_sign": {"agree": 2, "disagree": 0}, "on_each_pair's_order": {"agree": 1, "disagree": 0}, "mean_difference": 0.255, "mean_absolute_difference_as_percent_of_the_mean_size": 12.1, "mean_absolute_difference_in_changes_between_members_as_percent_of_their_mean_size": 0.2}, "r²SCAN against HSE06": {"on_each_member's_sign": {"agree": 1, "disagree": 1}, "on_each_pair's_order": {"agree": 1, "disagree": 0}, "mean_difference": -0.39, "mean_absolute_difference_as_percent_of_the_mean_size": 18.5, "mean_absolute_difference_in_changes_between_members_as_percent_of_their_mean_size": 3.9}}}, {"quantity": "the mean of the two charges' relaxation energies, in eV", "methods_and_checks": ["DFT, in supercells of 120 to 224 sites, with the screened hybrid HSE06, r²SCAN with 1/ε∞ of exact exchange (DD-r²SCAN), the middle-range hybrid HISS and plain r²SCAN. Each has its own band edges and its own curves, along the line between the two charges' minima. A small v is a vacancy. These missed their lab check: 20 in HSE06, mostly in GaN, were too large by 0.17 eV on average (53% of their mean), as an offset and not a factor, though changes within a host were good to 28%."], "members": [{"member": "(+1/0)", "note": "r²SCAN's rests on an extended curve.", "HSE06": 0.25, "DD-r²SCAN": 0.27, "HISS": 0.32, "r²SCAN": 0.14}, {"member": "(0/-1)", "HSE06": 0.43, "DD-r²SCAN": 0.43, "HISS": 0.44, "r²SCAN": 0.39}], "agreement": {"margin": 0.03, "all methods": {"on_each_member's_sign": {"agree": 2, "disagree": 0}, "on_each_pair's_order": {"agree": 1, "disagree": 0}}, "DD-r²SCAN against HSE06": {"on_each_member's_sign": {"agree": 2, "disagree": 0}, "on_each_pair's_order": {"agree": 1, "disagree": 0}, "mean_difference": 0.01, "mean_absolute_difference_as_percent_of_the_mean_size": 2.9, "mean_absolute_difference_in_changes_between_members_as_percent_of_their_mean_size": 11.1}, "HISS against HSE06": {"on_each_member's_sign": {"agree": 2, "disagree": 0}, "on_each_pair's_order": {"agree": 1, "disagree": 0}, "mean_difference": 0.04, "mean_absolute_difference_as_percent_of_the_mean_size": 11.8, "mean_absolute_difference_in_changes_between_members_as_percent_of_their_mean_size": 33.3}, "r²SCAN against HSE06": {"on_each_member's_sign": {"agree": 2, "disagree": 0}, "on_each_pair's_order": {"agree": 1, "disagree": 0}, "mean_difference": -0.075, "mean_absolute_difference_as_percent_of_the_mean_size": 22.1, "mean_absolute_difference_in_changes_between_members_as_percent_of_their_mean_size": 38.9}}}]}